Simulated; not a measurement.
{"formula": "UFe3B2", "space_group": "P6/mmm", "property": "optical response and colour of a metal", "method": {"name": "r²SCAN", "program": "dft", "known_error": "In our tests on 21 metals, its reflectance near 633 nm missed the measured one by 4 percentage points in the median, but by 19 to 28 in copper, TiN and AuAl₂, and in an earlier test by 38 in VN."}, "notes": ["The spectrum is that of independent particles, without local fields or spin–orbit coupling. The free electrons' damping isn't calculated, but taken as 0.1 eV. The transitions between bands are smeared by 0.1 eV, and their lifetimes, which would smooth peaks and dips, are left out.", "A reflectance is a flat surface's at normal incidence, and the colour is that of its mirror reflection in daylight. They and ε are means over polarisations. The film is free-standing and has that mean ε, and the sunlight is AM1.5G. The sphere is far smaller than the wavelength, and a value for a range is a mean over photon energy.", "These are the figures of the magnetic order that is given, and can change much with that order. The plasma energy and colour can be far off if the moments are false. Correlation, which makes the electrons of a narrow f band heavier, is left out, so the real plasma energies are probably lower. r²SCAN misplaces the f levels of uranium, so the transitions from or to them are unreliable.", "The lowest plasmon is taken as the first energy at which ε₁ rises through zero with an ε₂ under 2, or under 5 if that zero is sharp. The strongest peak of energy loss can lie far higher. Over 8 eV ε₁ often grazes zero, so the plasmon can be many eV wide, and another zero could have counted. Its energy hasn't been tested against measurement.", "The remaining notes are on the crystal's structure and ground state.", "r²SCAN puts the magnetic metals Cr, Fe and Co too low in energy beside many of their compounds, so one that has been made can seem unstable, most of all where that element is among its competing phases.", "A partly filled 5f shell has several states in r²SCAN, and a calculation can end in one that is up to 0.1 eV per atom above the lowest, with another gap and another ranking of the magnetic orders. In our tests, r²SCAN's volumes for metals with moments on uranium ran from 4% too small to 7% too large.", "DFT can miss strong correlation in the 5f bands of uranium, so the real states at the Fermi level may be quite different.", "r²SCAN can give a metal moments that are too large, or that the real one lacks, and can choose the wrong order."], "caution": "The crystal's structure or ground state is in some doubt; see the notes after the results.", "structure": {"cell": {"a": 5.016, "c": 2.997}, "sites": [["U", "1a", 0, 0, 0], ["Fe", "3g", 0.5, 0, 0.5], ["B", "2c", "1/3", "2/3", 0]], "relaxed_in": "r²SCAN", "starting_structure": "a measured one from the Crystallography Open Database"}, "values": {"unscreened_plasma_energy_of_free_electrons_eV": 4.12, "least_unscreened_plasma_energy_over_polarisations_eV": 3.2, "polarisation_of_plasmon_and_onset": "along c", "lowest_plasmon_eV": 14.23, "interband_onset_eV": null, "reflectance_percent": {"450 nm": 53, "550 nm": 54, "633 nm": 60, "650 nm": 60}, "permittivity_at_633_nm": {"ε1": -0.9, "ε2": 27}, "interband_ε2": {"0.5 eV": 56, "0.75 eV": 40, "1 eV": 36, "1.25 eV": 32, "1.5 eV": 33, "2 eV": 26, "3 eV": 17, "5 eV": 8.8}, "plasmonic_quality_−ε1/ε2_at_633_nm": 0.03, "colour_CIELAB": {"L*": 79, "a*": 3, "b*": 3, "C*": 4}, "sunlight_absorbed_by_an_opaque_piece_percent": 41, "daylight_through_a_10_nm_film_percent": 20, "width_of_hyperbolic_range_eV": 0.0, "absorption_of_a_small_sphere_in_water_um2_per_um3": {"400 to 700 nm": 12, "700 to 1350 nm": 4.0}, "mean_interband_ε2_from_800_to_2500_nm": 37}, "ground_state": {"method": "r²SCAN", "program": "dft", "energy_above_hull_meV_per_atom": 60, "magnetic_order": "ferrimagnetic"}, "notes_on_the_results": {"notes": ["The free electrons' plasma energy is 4.12 eV (3.2 across c and 5.5 along c). The plasmon is given for light polarised along c, where the crystal conducts best. That polarisation's ε₁ first rises through zero at 2.29 eV, but with an ε₂ of 15 that is too damped to count as a plasmon. The lowest zero that is sharp, or has little loss, is the plasmon at 14.23 eV.", "For light polarised along c, the ε₂ of the transitions between bands is already over 1 at 0.3 eV, the lowest energy that is looked at, so no onset is given. A clear window, in which it stays under 1 just above the plasmon, is looked for only where the plasmon lies under 5 eV.", "At 633 nm, by axis, ε is 1.9 + 30i across c and −6.5 + 21i along c.", "The absorption of a small sphere of it in water has no strong, clear peak between 0.5 and 5 eV, but rises to 56 μm² per μm³ by 5 eV. The sphere's plasmon needs ε₁ near −3.5 and a small ε₂.", "From 2.34 eV to 4.28 eV, ε₁ is negative for one polarisation and positive for another, and that is the widest of several such stretches. But to count as hyperbolic it has to be larger in size than ε₂ in both, and no such range is 0.05 eV wide. Within that stretch it comes nearest at 3.95 eV, where ε is −1.5 + 11i across c and 1.9 + 14i along c.", "The remaining notes are on the crystal's structure and ground state.", "The ground state's moments on uranium are the spins alone, without the orbital moments that spin–orbit coupling brings. The real moments on uranium, and their order, may be quite different, and in many such metals they vanish."]}, "run_times": {"this_property": ["r²SCAN single point with independent-particle optics (6 atoms, 1,700 k-points, 50 empty bands, spin-polarised): 18 min on 4 vCPUs (AMD EPYC)."]}}